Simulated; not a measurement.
{"formula": "NaLi2US4", "space_group": "I-4m2", "property": "Bader charges", "method": {"name": "r²SCAN, with Bader's analysis of the density", "program": "our DFT code", "known_error": "In our tests on over 100 crystals, our DFT code's and VASP's mean charges of an element differed by 0.01 e in the median, and by about 0.3 e at most, in perchlorates, where our DFT code's match a calculation with all the electrons."}, "notes": ["Sites are numbered by element in the order of the structure's list, and are given only where an element's atoms differ by 0.05 e or more.", "A Bader charge is not an oxidation state: in a salt it's usually smaller, and in an alloy it also counts how the atoms share the space.", "Our own script averages the atoms' charges, and gives any maximum of the density on a bond between two like atoms of a non-metal or metalloid to those atoms.", "The values leave out spin–orbit coupling.", "The remaining notes are on the crystal's structure and ground state.", "A partly filled 5f shell has several states in r²SCAN, and a calculation can end in one that is up to 0.1 eV per atom above the lowest, with another gap and another ranking of the magnetic orders.", "The ground state's moments on uranium are the spins alone, without the orbital moments that spin–orbit coupling brings. The real moments on uranium, and their order, may be quite different, or they may vanish.", "r²SCAN puts the filled 5f levels of uranium too high and the empty ones too low, so the real gap may be much wider than r²SCAN's.", "With spin–orbit coupling a gap in r²SCAN is usually too narrow, so it needn't be nearer the real one than the gap without.", "r²SCAN can choose the wrong magnetic order, or give one to a crystal that really has none."], "structure": {"cell": {"a": 5.416, "c": 10.893}, "sites": [["Na", "2a", 0, 0, 0], ["Li", "2b", 0, 0, 0.5], ["Li", "2c", 0, 0.5, 0.25], ["U", "2d", 0, 0.5, 0.75], ["S", "4e", 0, 0, 0.2583], ["S", "4f", 0, 0.5, 0.5204]], "relaxed_in": "r²SCAN", "starting_structure": "a calculated one from the Alexandria database"}, "values": {"mean_charges_e": {"Na": 0.85, "Li": 0.91, "U": 2.18, "S": -1.21}, "charges_of_unlike_sites_e": {"S1": -1.26, "S2": -1.16}, "mean_basin_volumes_Å3": {"Na": 8.2, "Li": 4.0, "U": 18.5, "S": 31.3}}, "ground_state": {"method": "r²SCAN", "program": "our DFT code", "energy_above_hull_meV_per_atom": 42, "magnetic_order": "antiferromagnetic"}, "run_times": {"this_property": ["Our DFT code, r²SCAN single point with Bader charges (16 atoms, 128 k-points, spin-polarised): 30 s on 16 vCPUs (Intel Xeon)."]}}